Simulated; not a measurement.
{"formula": "Ba3U4O12", "space_group": "C2/m", "property": "Bader charges", "method": {"name": "r²SCAN+U (U = 1 eV on uranium), with Bader's analysis of the density", "program": "our DFT code", "known_error": "In our tests on over 100 crystals, our DFT code's and VASP's mean charges of an element differed by 0.01 e in the median, and by about 0.3 e at most, in perchlorates, where our DFT code's match a calculation with all the electrons."}, "notes": ["Sites are numbered by element in the order of the structure's list, and are given only where an element's atoms differ by 0.05 e or more.", "A Bader charge is not an oxidation state: in a salt it's usually smaller, and in an alloy it also counts how the atoms share the space.", "Our own script averages the atoms' charges, and gives any maximum of the density on a bond between two like atoms of a non-metal or metalloid to those atoms.", "The values leave out spin–orbit coupling.", "The remaining notes are on the crystal's structure and ground state.", "The ground state's moments on uranium are the spins alone, without the orbital moments that spin–orbit coupling brings. The real moments on uranium, and their order, may be quite different, or they may vanish.", "In our tests on UO₂, CeO₂ and CeF₃, the gap in r²SCAN+U was about 1 to 3 eV too narrow (against the measured gaps in Chen and Kaltsoyannis, J. Phys. Chem. C 126, 11426, 2022; Lukens et al., Chemical Science, 2023; and Itoh et al., Journal of Luminescence, 2009).", "With spin–orbit coupling a gap in r²SCAN+U is usually too narrow, so it needn't be nearer the real one than the gap without.", "r²SCAN+U can choose the wrong magnetic order, or give one to a crystal that really has none.", "With a U, an order of the f orbitals can distort a crystal far more than it really does."], "caution": "The crystal's structure or ground state is in some doubt; see the notes after the results.", "structure": {"cell": {"a": 12.293, "b": 8.741, "c": 8.76, "beta": 134.49}, "sites": [["Ba", "2a", 0, 0, 0], ["Ba", "2b", 0, 0.5, 0], ["Ba", "2c", 0, 0, 0.5], ["U", "4e", 0.25, 0.25, 0], ["U", "4f", 0.25, 0.25, 0.5], ["O", "4i", 0.2586, 0, 0.5415], ["O", "4i", 0.268, 0, 0.9891], ["O", "8j", 0.009, 0.2146, 0.7467], ["O", "8j", 0.2154, 0.2388, 0.2087]], "relaxed_in": "r²SCAN+U (U = 1 eV on uranium)", "starting_structure": "a calculated one from the Alexandria database"}, "values": {"mean_charges_e": {"Ba": 1.59, "U": 2.69, "O": -1.3}, "charges_of_unlike_sites_e": {"U1": 2.8, "U2": 2.59}, "mean_basin_volumes_Å3": {"Ba": 23.7, "U": 16.5, "O": 15.8}}, "ground_state": {"method": "r²SCAN+U", "program": "our DFT code", "energy_above_hull_meV_per_atom": 46, "magnetic_order": "antiferromagnetic"}, "notes_on_the_results": {"notes": ["The basins leave out 3% of the cell, where the density is under 0.001 electrons per bohr³.", "The remaining notes are on the crystal's structure and ground state.", "The crystal's relaxation began in space group Im-3 with 19 atoms in the primitive cell, and didn't keep that symmetry.", "The ground state's band edges weren't searched for again with spin–orbit coupling, so its gap with that may be too wide."]}, "run_times": {"this_property": ["Our DFT code, r²SCAN+U single point with Bader charges (38 atoms, 54 k-points, spin-polarised): 2.4 min on 16 vCPUs (Intel Xeon)."]}}